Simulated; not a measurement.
{"material": "HfO2 with Sc on 12.5% of the cation sites and compensating vacancies on 3.12% of the O sites, as a (001) film at 0% biaxial strain", "wanted": "its permittivity, stiffness and piezoelectric constants", "series": ["HfO2 with 2n Sc on cation sites and n anion vacancies, in a cell of 32 formula units, as a (001) film at 0% strain: the number n changes", "Fluorite oxides with 4 Sc on cation sites and 2 anion vacancies, in a cell of 32 formula units, as a (001) film at 0% strain: the host changes", "HfO2 with 4 X on cation sites and 2 anion vacancies, in a cell of 32 formula units, as a (001) film at 0% strain: the element X changes", "HfO2 with 4 Sc on cation sites and 2 anion vacancies, in a cell of 32 formula units, as a (001) film: the strain changes"], "method": "Plane-wave PAW DFT in our DFT code, at 0 K, in a neutral periodic cell of 32 formula units, Hf28Sc4O62, with a smooth cutoff centred at 570 eV (510 in HSE06). Structures were searched with the learned potential PET-MAD, and relaxed on the forces of r²SCAN+rVV10. The cations are in one fixed quasi-random arrangement. Vacancies and guest anions are on the lowest sites that a search of each stress-free phase found. The search for the tetragonal phase leans against forms in which Hf and Zr lose their eighth bond, so such a form can lie lower. The film is a bulk cell with no surfaces, whose plane is held at this strain from the same composition's stress-free polar phase (positive is tensile). It can stretch and shear out of that plane. The other phases are clamped to that plane, each in the lowest of the orientations that fit it best. One that wasn't found may last in an orientation that fits less well. Values in r²SCAN, PBEsol and LDA are each relaxed again in that functional, on its own lattice. Gaps are between the last filled and the first empty level on four k-points that include Γ, after a search for lower electronic states, and HSE06's are on the r²SCAN+rVV10 structures. Optical permittivities and Born charges are by perturbation theory, on k-points that our DFT code refines. The ions' harmonic response, the stiffness and the Berry phases are by finite differences on the k-point (¼, ¼, ¼).", "definitions": "Permittivities are relative and at fixed strain, stiffnesses are at fixed field, and piezoelectric constants are the proper ones. All are those of one domain, with no part from moving walls, hopping defects or a change of phase. Axes 1, 2 and 3 are x, y and z, which lie along or near each cell's a, b and c. In the polar phase a is the long axis, and c points along the polarisation as counted from the fluorite structure. The tetragonal phase has a cell like the fluorite's, and its fourfold axis is that of its largest shift, which is usually a. d33f is along the normal of the film, with the plane across it clamped. A mean is a third of the trace. Stiffnesses are the slopes of the stress in the strained state, and C13 is that of σ3. The effective polar frequency is that at which one vibration with all the Born charges' strength would give the ions' part of the permittivity. The shifts are means along axis 3, for a field or a strain along it, and linearity is tested only there. Coordinations are Hoppe's effective ones.", "known_errors": ["Mean errors of r²SCAN+rVV10 against measurements at room temperature, with marks that were set beforehand: monoclinic and polar fluorites' static permittivity, 17% on 4 values (mark 25%); bulk yttria-stabilised zirconia's static permittivity, 21% on 4 values (mark 20%) and 44% on 1 change with doping, which misses; doped tetragonal and cubic films' static permittivity, 41% on 6 values (mark 25%), which misses; yttria-stabilised zirconia's optical permittivity, 9% on 1 value (mark 10%).", "For HfO2 and its alloys alone, the sizes were off by these amounts: static permittivity −31 to +145% (8 values).", "For ZrO2 and its alloys alone, the sizes were off by these amounts: static permittivity −11 to +27% (6 values); optical permittivity +9% (1 value).", "Laboratories differ by up to about half on these permittivities. Stiffnesses, piezoelectric constants, strained films and uncompensated vacancies weren't checked against measurements.", "Against denser k-meshes, in one or two doped cells, the semilocal permittivities, stiffnesses and e33 moved by 0.2% at most, and the shears' e by under 2%, but the one k-point splits tetragonal HfO2's two equal principal values by up to 6%.", "In 16 polar cells VASP, along our DFT code's patterns of shifts, differed on average by 2.9% in the ions' part of ε33, 3.7% in e33 and 0.6% in C33.", "In 3 doped hafnias, the standard deviation between two or three quasi-random arrangements was 0 to 2% in the monoclinic phase's mean static permittivity, 1 to 5% in the polar one's, 18 to 39% in the tetragonal one's and 7 to 43% in e33.", "In 5 doped zirconias, the standard deviation between two or three quasi-random arrangements was 0 to 1% in the monoclinic phase's mean static permittivity, 1 to 10% in the polar one's, 2 to 7% in the tetragonal one's and 3 to 32% in e33."], "doubts": ["Some of these results are doubtful; see the notes after them."], "phases": {"polar orthorhombic (Pca2₁)": {"mean_static_permittivity": {"r²SCAN+rVV10": 21.4, "r²SCAN": 22.0, "PBEsol": 22.7, "LDA": 21.8}, "static_permittivity_normal_to_the_film": {"r²SCAN+rVV10": 23.8, "r²SCAN": 24.5, "PBEsol": 24.8, "LDA": 23.9}, "static_permittivity_11_22_33": {"r²SCAN+rVV10": [19.0, 21.4, 23.8], "r²SCAN": [19.5, 22.1, 24.5], "PBEsol": [20.3, 23.1, 24.8], "LDA": [19.3, 22.1, 23.9]}, "mean_optical_permittivity": {"r²SCAN+rVV10": 4.67, "r²SCAN": 4.64, "PBEsol": 5.07, "LDA": 5.09}, "e33_C_per_m2": {"r²SCAN+rVV10": -0.94, "r²SCAN": -0.85, "PBEsol": -0.87, "LDA": -0.95}, "e31_C_per_m2": {"r²SCAN+rVV10": -0.76, "r²SCAN": -1.03, "PBEsol": -0.74, "LDA": -0.38}, "e32_C_per_m2": {"r²SCAN+rVV10": -1.01, "r²SCAN": -1.02, "PBEsol": -0.96, "LDA": -0.94}, "e15_C_per_m2": {"r²SCAN+rVV10": -0.03, "r²SCAN": -0.09, "PBEsol": -0.04, "LDA": 0.06}, "e24_C_per_m2": {"r²SCAN+rVV10": 0.59, "r²SCAN": 0.57, "PBEsol": 0.61, "LDA": 0.66}, "d33f_pm_per_V": {"r²SCAN+rVV10": -2.35, "r²SCAN": -2.13, "PBEsol": -2.28, "LDA": -2.38}, "C11_C22_C33_GPa": {"r²SCAN+rVV10": [380, 399, 397], "r²SCAN": [363, 395, 396], "PBEsol": [362, 379, 379], "LDA": [392, 401, 396]}, "C23_C13_C12_GPa": {"r²SCAN+rVV10": [132, 115, 150], "r²SCAN": [129, 107, 140], "PBEsol": [128, 113, 144], "LDA": [139, 128, 161]}, "C44_C55_C66_GPa": {"r²SCAN+rVV10": [82, 75, 113], "r²SCAN": [81, 72, 110], "PBEsol": [76, 72, 107], "LDA": [80, 76, 115]}, "gap_eV": {"r²SCAN+rVV10": 4.33, "r²SCAN": 4.39, "PBEsol": 3.84, "LDA": 3.82, "HSE06": 5.44}, "lattice_constants_A": {"r²SCAN+rVV10": [5.204, 5.03, 5.055], "r²SCAN": [5.22, 5.041, 5.07], "PBEsol": [5.202, 5.027, 5.053], "LDA": [5.154, 4.986, 5.008]}, "what_explains_them_in_r²SCAN+rVV10": {"angles_deg": [89.3, 89.8, 90.0], "volume_per_cation_site_A3": 33.08, "density_g_per_cm3": 9.678, "by_element": {"Sc": {"coordination": 6.1, "bond_A": 2.126, "bader_charge_e": 2.12, "mean_born_charge_e": 3.93, "shift_against_O_pm_per_MV_per_cm": 0.92, "shift_against_O_pm_per_percent_of_strain": -0.83}, "Hf": {"coordination": 6.6, "bond_A": 2.125, "bader_charge_e": 2.72, "mean_born_charge_e": 5.14, "shift_against_O_pm_per_MV_per_cm": 0.78, "shift_against_O_pm_per_percent_of_strain": -0.74}, "O": {"coordination": 3.4, "bond_A": 2.125, "bader_charge_e": -1.37, "mean_born_charge_e": -2.58}}, "mean_stress_in_the_plane_GPa": 0.0, "anions'_mean_polar_shift_A": 0.243, "vacancies'_and_guest_anions'_sites": [{"what": "anion vacancy", "bonded_sites": ["Hf", "Hf", "Sc"], "nearest_dopant_A": 2.1, "nearest_vacancy_A": 3.0}, {"what": "anion vacancy", "bonded_sites": ["Hf", "Hf", "Sc"], "nearest_dopant_A": 2.1, "nearest_vacancy_A": 3.0}], "effective_polar_frequency_per_cm": 303, "ions'_part_of_the_permittivity_33": {"linear": 19.2, "between fields of ±1 MV/cm": 19.2}, "with_the_ions_clamped": {"e33_C_per_m2": 0.52, "C33_GPa": 446}, "ions'_part_of_e33_C_per_m2": {"linear": -1.46, "between strains of ±0.5%": -1.46}}}, "tetragonal (P4₂/nmc)": {"orientation": "It has its fourfold axis in the film's plane.", "mean_static_permittivity": {"r²SCAN+rVV10": 29.2, "r²SCAN": 31.9, "PBEsol": 31.9, "LDA": 29.8}, "static_permittivity_normal_to_the_film": {"r²SCAN+rVV10": 31.7, "r²SCAN": 33.3, "PBEsol": 33.9, "LDA": 32.8}, "static_permittivity's_principal_values": {"r²SCAN+rVV10": [19.4, 31.8, 36.6], "r²SCAN": [19.6, 33.4, 42.7], "PBEsol": [20.5, 34.1, 41.2], "LDA": [20.0, 32.7, 36.8]}, "mean_optical_permittivity": {"r²SCAN+rVV10": 4.66, "r²SCAN": 4.63, "PBEsol": 5.05, "LDA": 5.08}, "gap_eV": {"r²SCAN+rVV10": 4.72, "r²SCAN": 4.75, "PBEsol": 4.21, "LDA": 4.17, "HSE06": 5.93}, "lattice_constants_A": {"r²SCAN+rVV10": [5.204, 5.03, 5.058], "r²SCAN": [5.22, 5.041, 5.073], "PBEsol": [5.202, 5.027, 5.057], "LDA": [5.154, 4.986, 5.01]}, "share_of_Hf_and_Zr_with_eight_bonds_of_those_that_vacancies_allow": {"r²SCAN+rVV10": 0.38, "r²SCAN": 0.38, "PBEsol": 0.38, "LDA": 0.48}, "what_explains_them_in_r²SCAN+rVV10": {"angles_deg": [90.1, 88.4, 90.0], "volume_per_cation_site_A3": 33.09, "density_g_per_cm3": 9.676, "by_element": {"Sc": {"coordination": 5.6, "bond_A": 2.111, "bader_charge_e": 2.12, "mean_born_charge_e": 3.91, "shift_against_O_pm_per_MV_per_cm": 1.08}, "Hf": {"coordination": 6.6, "bond_A": 2.131, "bader_charge_e": 2.73, "mean_born_charge_e": 5.18, "shift_against_O_pm_per_MV_per_cm": 1.14}, "O": {"coordination": 3.4, "bond_A": 2.131, "bader_charge_e": -1.37, "mean_born_charge_e": -2.59}}, "mean_stress_in_the_plane_GPa": 0.6, "anions'_mean_tetragonal_shift_along_a_b_c_A": [0.27, 0.02, 0.01], "vacancies'_and_guest_anions'_sites": [{"what": "anion vacancy", "bonded_sites": ["Hf", "Hf", "Hf", "Sc"], "nearest_dopant_A": 2.1, "nearest_vacancy_A": 5.8}, {"what": "anion vacancy", "bonded_sites": ["Hf", "Hf", "Sc", "Sc"], "nearest_dopant_A": 2.0, "nearest_vacancy_A": 5.8}], "effective_polar_frequency_per_cm": 250, "ions'_part_of_the_permittivity_33": {"linear": 27.0, "between fields of ±1 MV/cm": 27.1}}}, "monoclinic (P2₁/c)": {"orientation": "It has its long axis (when stress-free) along the film's normal and its twofold axis in the film's plane.", "mean_static_permittivity": {"r²SCAN+rVV10": 16.7, "r²SCAN": 17.1, "PBEsol": 17.7, "LDA": 16.8}, "static_permittivity_normal_to_the_film": {"r²SCAN+rVV10": 14.8, "r²SCAN": 15.2, "PBEsol": 15.6, "LDA": 14.7}, "static_permittivity's_principal_values": {"r²SCAN+rVV10": [14.3, 17.9, 17.9], "r²SCAN": [14.7, 18.2, 18.5], "PBEsol": [15.1, 18.9, 19.0], "LDA": [14.4, 17.9, 18.2]}, "mean_optical_permittivity": {"r²SCAN+rVV10": 4.52, "r²SCAN": 4.49, "PBEsol": 4.89, "LDA": 4.92}, "gap_eV": {"r²SCAN+rVV10": 4.01, "r²SCAN": 4.07, "PBEsol": 3.6, "LDA": 3.54, "HSE06": 5.16}, "lattice_constants_A": {"r²SCAN+rVV10": [5.204, 5.03, 5.262], "r²SCAN": [5.22, 5.041, 5.286], "PBEsol": [5.202, 5.027, 5.269], "LDA": [5.154, 4.986, 5.218]}, "what_explains_them_in_r²SCAN+rVV10": {"angles_deg": [98.8, 90.0, 90.0], "volume_per_cation_site_A3": 34.03, "density_g_per_cm3": 9.408, "by_element": {"Sc": {"coordination": 6.1, "bond_A": 2.118, "bader_charge_e": 2.11, "mean_born_charge_e": 3.86, "shift_against_O_pm_per_MV_per_cm": 0.5}, "Hf": {"coordination": 6.6, "bond_A": 2.117, "bader_charge_e": 2.71, "mean_born_charge_e": 5.07, "shift_against_O_pm_per_MV_per_cm": 0.41}, "O": {"coordination": 3.4, "bond_A": 2.118, "bader_charge_e": -1.36, "mean_born_charge_e": -2.54}}, "mean_stress_in_the_plane_GPa": -1.2, "vacancies'_and_guest_anions'_sites": [{"what": "anion vacancy", "bonded_sites": ["Hf", "Hf", "Sc"], "nearest_dopant_A": 2.0, "nearest_vacancy_A": 3.9}, {"what": "anion vacancy", "bonded_sites": ["Hf", "Hf", "Sc"], "nearest_dopant_A": 2.1, "nearest_vacancy_A": 3.9}], "effective_polar_frequency_per_cm": 351, "ions'_part_of_the_permittivity_33": {"linear": 10.4, "between fields of ±1 MV/cm": 10.4}}}}, "r²SCAN+rVV10_structure_of_the_polar_phase": {"cell_A": [[10.409, 0.0, 0.0], [0.0, 10.059, 0.0], [0.029, 0.125, 10.11]], "fractional_positions": {"Sc": "0.0020 0.9875 0.9872; 0.7697 0.4946 0.7505; 0.4832 0.4881 0.4977; 0.5072 0.2687 0.2543", "Hf": "0.9817 0.9918 0.4996; 0.0154 0.7562 0.7494; 0.0177 0.7638 0.2478; 0.9831 0.4931 0.0011; 0.9856 0.4938 0.5007; 0.0149 0.2581 0.7558; 0.0159 0.2582 0.2538; 0.7635 0.9902 0.7540; 0.7611 0.9809 0.2451; 0.7332 0.7524 0.9915; 0.7349 0.7558 0.5004; 0.7656 0.4895 0.2555; 0.7301 0.2769 0.0045; 0.7400 0.2728 0.5202; 0.4834 0.9786 0.9851; 0.4852 0.9931 0.5021; 0.5176 0.7479 0.7402; 0.5160 0.7555 0.2479; 0.4792 0.4925 0.0028; 0.5120 0.2611 0.7520; 0.2638 0.9902 0.7455; 0.2738 0.9933 0.2493; 0.2333 0.7565 0.9995; 0.2348 0.7577 0.4993; 0.2662 0.4902 0.7483; 0.2657 0.4913 0.2534; 0.2299 0.2588 0.0048; 0.2344 0.2608 0.5021", "O": "0.8672 0.8543 0.8725; 0.8823 0.8579 0.6252; 0.8713 0.8508 0.3747; 0.8815 0.8809 0.1223; 0.9355 0.5908 0.8242; 0.8189 0.5891 0.5651; 0.9353 0.5893 0.3159; 0.8154 0.5900 0.0735; 0.8676 0.3546 0.8812; 0.8864 0.3571 0.6304; 0.8686 0.3550 0.3811; 0.8795 0.3541 0.1301; 0.9197 0.0969 0.8304; 0.8162 0.0942 0.5773; 0.9091 0.0983 0.3218; 0.6146 0.8846 0.8648; 0.6346 0.8936 0.6207; 0.6220 0.9017 0.3697; 0.6335 0.8937 0.1124; 0.6822 0.6563 0.8201; 0.5676 0.6598 0.5645; 0.6840 0.6614 0.3177; 0.5626 0.6621 0.0668; 0.6110 0.3863 0.8833; 0.6342 0.3916 0.6368; 0.6261 0.3733 0.3786; 0.6246 0.4026 0.1267; 0.6656 0.1388 0.8684; 0.5748 0.1565 0.5775; 0.6795 0.1491 0.1614; 0.3684 0.8546 0.8745; 0.3817 0.8547 0.6241; 0.3704 0.8551 0.3732; 0.3856 0.8546 0.1216; 0.4329 0.5853 0.8199; 0.3167 0.5900 0.5705; 0.4347 0.5876 0.3123; 0.3116 0.5880 0.0696; 0.3636 0.3514 0.8771; 0.3802 0.3494 0.6282; 0.3639 0.3573 0.3777; 0.3787 0.3545 0.1259; 0.4293 0.0872 0.8145; 0.3174 0.0891 0.5673; 0.4436 0.0920 0.3236; 0.3396 0.0985 0.0714; 0.1209 0.8894 0.8686; 0.1319 0.8949 0.6205; 0.1171 0.9004 0.3714; 0.1430 0.8947 0.1235; 0.1847 0.6582 0.8192; 0.0666 0.6615 0.5696; 0.1825 0.6629 0.3194; 0.0611 0.6667 0.0675; 0.1166 0.3925 0.8775; 0.1321 0.3940 0.6266; 0.1170 0.3941 0.3766; 0.1294 0.3963 0.1273; 0.1779 0.1526 0.8286; 0.0659 0.1580 0.5739; 0.1821 0.1584 0.3196; 0.0606 0.1585 0.0762"}}, "notes_on_the_results": {"doubts": ["In every method the tetragonal cell has distorted with the cell's own period, and only 38 to 48% of the Hf and Zr that could have eight bonds keep them. That can halve its permittivity."]}, "run_times": ["one phase's search with PET-MAD, and its r²SCAN+rVV10 relaxations in our DFT code, 3 runs (94 atoms): 1,304 to 2,056 s each on 4 vCPUs (AMD EPYC).", "one phase's search with PET-MAD, and its r²SCAN+rVV10 relaxations in our DFT code, 3 runs (94 atoms): 1,780 to 2,663 s each on 8 vCPUs (AMD EPYC).", "one phase's r²SCAN+rVV10 relaxations in our DFT code as a clamped film, with starts and steps from PET-MAD, 3 runs (94 atoms): 120 to 801 s each on 8 vCPUs (Intel Xeon).", "r²SCAN+rVV10 relaxations and responses to fields and strains, for 3 phases, in our DFT code (94 atoms): 3,089 s on 16 vCPUs (AMD EPYC).", "the phases relaxed again in r²SCAN, in our DFT code, with steps from PET-MAD (94 atoms): 194 s on 8 vCPUs (AMD EPYC).", "r²SCAN relaxations and responses to fields and strains, for 3 phases, in our DFT code (94 atoms): 14,640 s on 16 vCPUs (Intel Xeon).", "the phases relaxed again in PBEsol, in our DFT code, with steps from PET-MAD (94 atoms): 142 s on 8 vCPUs (Intel Xeon).", "PBEsol relaxations and responses to fields and strains, for 3 phases, in our DFT code (94 atoms): 2,171 s on 16 vCPUs (Intel Xeon 6975P-C).", "the phases relaxed again in LDA, in our DFT code, with steps from PET-MAD (94 atoms): 196 s on 8 vCPUs (Intel Xeon).", "LDA relaxations and responses to fields and strains, for 3 phases, in our DFT code (94 atoms): 3,305 s on 16 vCPUs (Intel Xeon).", "HSE06 single points in our DFT code, with a search for lower electronic states (94 atoms): 30 s on one H100."]}